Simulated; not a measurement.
{"formula": "Ba6Al4(B6O13)(B6O14)(BO3)2", "space_group": "P-1", "property": "relaxed structure and ground state", "method": {"name": "B3LYP", "program": "dft", "in_general": "The crystal is relaxed with density functional theory in a plane-wave PAW code, using B3LYP, a hybrid functional that was fitted to molecules, with a fifth of exact exchange, with spin. DFT starts from a learned potential's guess (PET-MAD or PET-OMat) where that lies near the starting structure, and from the starting structure too where the guess goes far. A few collinear magnetic orders are tried wherever a moment survives, and the relaxation keeps the starting symmetry unless such an order lowers it. All this is at 0 K, for perfectly ordered crystals, without zero-point energy, spin–orbit coupling, a Hubbard U or long-range dispersion forces. Here r²SCAN relaxes each crystal first and searches its magnetic orders. B3LYP then relaxes it again on a coarser k-mesh, and its energy is corrected to the usual mesh by the change that r²SCAN shows between the two. In HSE06, where we tested it, that leaves an error of about 2 meV per atom in an insulator, and up to 20 in a metal. Where both functionals give a crystal no moments and a gap of over 0.15 eV, and r²SCAN shows that the coarser mesh displaces its structure, that is corrected in the same way."}, "structure": {"cell": {"a": 7.099, "b": 14.111, "c": 14.872, "alpha": 87.01, "beta": 88.87, "gamma": 84.01}, "sites": [["Ba", "2i", 0.043, 0.1426, 0.2423], ["Ba", "2i", 0.0541, 0.6374, 0.2423], ["Ba", "2i", 0.2101, 0.9018, 0.455], ["Ba", "2i", 0.2161, 0.4071, 0.453], ["Ba", "2i", 0.426, 0.8846, 0.1757], ["Ba", "2i", 0.4344, 0.3896, 0.1722], ["Al", "2i", 0.053, 0.5909, 0.9657], ["Al", "2i", 0.0625, 0.1816, 0.9578], ["Al", "2i", 0.2828, 0.6427, 0.6269], ["Al", "2i", 0.2884, 0.1402, 0.6278], ["B", "2i", 0.0003, 0.609, 0.7695], ["B", "2i", 0.0112, 0.1165, 0.7747], ["B", "2i", 0.1627, 0.6682, 0.4452], ["B", "2i", 0.1639, 0.1652, 0.4468], ["B", "2i", 0.2292, 0.3687, 0.9343], ["B", "2i", 0.2566, 0.8603, 0.9264], ["B", "2i", 0.4123, 0.447, 0.6502], ["B", "2i", 0.4177, 0.1192, 0.035], ["B", "2i", 0.4265, 0.6229, 0.0361], ["B", "2i", 0.4261, 0.9451, 0.6516], ["B", "2i", 0.4366, 0.721, 0.3394], ["B", "2i", 0.4327, 0.2243, 0.3393], ["B", "2i", 0.4709, 0.3741, 0.8037], ["B", "2i", 0.4988, 0.127, 0.1982], ["O", "2i", 0.0377, 0.3693, 0.1414], ["O", "2i", 0.0416, 0.8416, 0.1434], ["O", "2i", 0.0751, 0.8539, 0.9496], ["O", "2i", 0.0721, 0.5931, 0.4257], ["O", "2i", 0.0812, 0.0897, 0.4207], ["O", "2i", 0.0825, 0.3041, 0.9661], ["O", "2i", 0.0945, 0.9474, 0.2579], ["O", "2i", 0.1093, 0.4483, 0.2713], ["O", "2i", 0.1149, 0.4601, 0.9516], ["O", "2i", 0.1413, 0.6553, 0.7245], ["O", "2i", 0.1643, 0.1511, 0.73], ["O", "2i", 0.1616, 0.1896, 0.5356], ["O", "2i", 0.1779, 0.6988, 0.5311], ["O", "2i", 0.2364, 0.7233, 0.3741], ["O", "2i", 0.2413, 0.2266, 0.3825], ["O", "2i", 0.2888, 0.6224, 0.9748], ["O", "2i", 0.2929, 0.1208, 0.9677], ["O", "2i", 0.2888, 0.3538, 0.8423], ["O", "2i", 0.3112, 0.8567, 0.838], ["O", "2i", 0.3468, 0.5233, 0.5961], ["O", "2i", 0.3568, 0.0209, 0.5985], ["O", "2i", 0.374, 0.1041, 0.124], ["O", "2i", 0.3972, 0.599, 0.1261], ["O", "2i", 0.3939, 0.871, 0.9902], ["O", "2i", 0.3976, 0.3553, 0.9937], ["O", "2i", 0.4076, 0.2083, 0.2419], ["O", "2i", 0.4296, 0.7058, 0.2419], ["O", "2i", 0.4398, 0.8558, 0.6188], ["O", "2i", 0.4435, 0.3589, 0.6143], ["O", "2i", 0.4462, 0.4587, 0.7392], ["O", "2i", 0.4813, 0.9574, 0.7385], ["O", "2i", 0.4991, 0.8131, 0.3547], ["O", "2i", 0.4973, 0.6848, 0.6513]], "relaxed_in": "B3LYP", "starting_structure": "a measured one from the Crystallography Open Database", "before_relaxation": {"space_group": "P-1", "cell": {"a": 7.007, "b": 13.88, "c": 14.702, "alpha": 86.48, "beta": 88.99, "gamma": 83.46}, "sites": [["Ba", "2i", 0.0414, 0.1458, 0.2423], ["Ba", "2i", 0.0496, 0.6409, 0.242], ["Ba", "2i", 0.2122, 0.9055, 0.4539], ["Ba", "2i", 0.2159, 0.408, 0.4531], ["Ba", "2i", 0.428, 0.8879, 0.175], ["Ba", "2i", 0.4365, 0.3904, 0.172], ["Al", "2i", 0.0504, 0.5927, 0.965], ["Al", "2i", 0.0606, 0.1786, 0.9574], ["Al", "2i", 0.2824, 0.6418, 0.6267], ["Al", "2i", 0.2862, 0.1408, 0.6279], ["B", "2i", 0.0008, 0.6096, 0.7693], ["B", "2i", 0.009, 0.1146, 0.7731], ["B", "2i", 0.1579, 0.671, 0.4459], ["B", "2i", 0.1603, 0.1692, 0.4467], ["B", "2i", 0.2328, 0.3674, 0.932], ["B", "2i", 0.2532, 0.8631, 0.9257], ["B", "2i", 0.4165, 0.4451, 0.6478], ["B", "2i", 0.4184, 0.1189, 0.0344], ["B", "2i", 0.4239, 0.6253, 0.0346], ["B", "2i", 0.4251, 0.9444, 0.6487], ["B", "2i", 0.4297, 0.7249, 0.3384], ["B", "2i", 0.431, 0.2268, 0.3397], ["B", "2i", 0.4791, 0.3731, 0.8033], ["B", "2i", 0.4978, 0.1275, 0.1992], ["O", "2i", 0.0455, 0.3628, 0.1416], ["O", "2i", 0.0495, 0.8474, 0.1429], ["O", "2i", 0.0704, 0.8541, 0.9475], ["O", "2i", 0.0718, 0.5944, 0.4251], ["O", "2i", 0.0781, 0.0927, 0.4229], ["O", "2i", 0.0804, 0.3062, 0.963], ["O", "2i", 0.0959, 0.9496, 0.2626], ["O", "2i", 0.1057, 0.45, 0.2699], ["O", "2i", 0.1167, 0.4602, 0.9514], ["O", "2i", 0.1481, 0.6542, 0.7271], ["O", "2i", 0.1618, 0.1524, 0.731], ["O", "2i", 0.1637, 0.197, 0.5353], ["O", "2i", 0.1713, 0.7014, 0.5326], ["O", "2i", 0.2299, 0.7291, 0.3744], ["O", "2i", 0.2335, 0.2306, 0.3796], ["O", "2i", 0.2888, 0.6241, 0.9712], ["O", "2i", 0.2939, 0.117, 0.9666], ["O", "2i", 0.2939, 0.3541, 0.84], ["O", "2i", 0.3095, 0.8564, 0.8363], ["O", "2i", 0.3438, 0.5227, 0.5926], ["O", "2i", 0.3489, 0.0215, 0.5949], ["O", "2i", 0.373, 0.1035, 0.1245], ["O", "2i", 0.3898, 0.5997, 0.1251], ["O", "2i", 0.3916, 0.869, 0.9908], ["O", "2i", 0.3989, 0.3515, 0.9935], ["O", "2i", 0.407, 0.2103, 0.2415], ["O", "2i", 0.4196, 0.7079, 0.2417], ["O", "2i", 0.4431, 0.8547, 0.616], ["O", "2i", 0.448, 0.356, 0.6131], ["O", "2i", 0.4587, 0.4586, 0.7366], ["O", "2i", 0.4843, 0.9577, 0.7363], ["O", "2i", 0.4966, 0.8169, 0.3523], ["O", "2i", 0.4998, 0.6813, 0.6508]]}}, "values": {"volume_Å3_per_atom": 12.98, "density_g_per_cm3": 3.62, "formation_energy_eV_per_atom": -3.032, "band_gap_eV": 6.43, "least_direct_gap_eV": 6.43, "magnetic_order": "none"}, "measured": ["The calculation began from the structure of COD 1560698 (Chen et al., Journal of Solid State Chemistry, 2016, doi:10.1016/j.jssc.2016.10.014)."], "notes_on_the_results": {"notes": ["Relaxed Ba₆Al₄(B₆O₁₃)(B₆O₁₄)(BO₃)₂: space group P-1, 114 atoms in the primitive cell, 12.98 Å³ per atom, 3.62 g/cm³", "Neighbours: Ba1 has 10 O (8 at 2.73 to 3.07 and 2 at 3.46 to 3.53 Å) [1 more O at 3.97 Å]. Ba2 has 9 O at 2.67 to 3.30 Å [1 more O at 3.54 Å]. Ba3 and Ba4 have 10 O at 2.70 to 3.43 Å [more O from 3.89 Å]. Ba5 has 9 O at 2.66 to 3.24 Å [1 more O at 3.76 Å]. Ba6 has 9 O (8 at 2.73 to 2.98 and 1 at 3.39 Å) [1 more O at 3.75 Å]. Al1 has 5 O at 1.77 to 1.99 Å. Al2, Al3 and Al4 have 4 O at 1.73 to 1.78 Å [AlO₄ tetrahedron, angles 104 to 116°]. B1, B2, B3, B4, B6, B7, B8, B9 and B10 have 3 O at 1.34 to 1.41 Å. B5, B11, B12, B13 and B14 have 4 O at 1.44 to 1.51 Å. O1, O20 and O21 have 1 B at 1.35 to 1.39 Å, 1 Al at 1.77 to 1.78 Å (B–O–Al 128 to 137°) and 2 Ba (1 at 2.91 to 3.05 and 1 at 3.41 to 3.46 Å). O2, O10, O11, O12 and O13 have 1 B at 1.38 to 1.41 Å, 1 Al at 1.73 to 1.75 Å (B–O–Al 131 to 140°) and 2 Ba at 2.91 to 3.39 Å. O3, O16 and O17 have 1 B at 1.34 to 1.35 Å, 1 Al at 1.75 to 1.79 Å (B–O–Al 130 to 141°) and 1 Ba at 2.89 to 2.99 Å. O4, O5 and O8 have 1 B at 1.34 to 1.35 Å and 3 Ba at 2.67 to 2.83 Å. O6 has 1 B at 1.51 Å, 2 Al at 1.76 and 1.99 Å and 1 Ba at 3.30 Å. O7 has 1 B at 1.35 Å and 3 Ba (1 at 2.72, 1 at 2.74 and 1 at 3.08 Å). O9 has 1 B at 1.48 Å and 2 Al at 1.87 Å. O14, O15, O22, O23 and O26 have 2 B at 1.37 to 1.50 Å (121 to 132° apart) and 2 Ba at 2.73 to 3.14 Å. O18, O19, O24, O25, O28, O29, O30 and O31 have 2 B at 1.37 to 1.49 Å (118 to 125° apart) and 1 Ba at 2.74 to 2.96 Å. O27 has 2 B at 1.46 and 1.48 Å (126° apart) and 2 Ba at 2.66 and 2.93 Å. O32 and O33 have 1 B at 1.44 to 1.45 Å, 1 Al at 1.74 Å (B–O–Al 137 to 138°) and 2 Ba at 2.75 to 2.84 Å. The shortest Al–Al distance is 2.88 Å, Ba–B 3.18 Å and Ba–Al 3.57 Å.", "Formation energy: −3.032 eV per atom, from bcc Ba (space group Im-3m), fcc Al (space group Fm-3m), α-rhombohedral B (space group R-3m) and O₂ molecules.", "Magnetism: no moments.", "r²SCAN had relaxed the crystal to 12.56 Å³ per atom.", "Band gap (B3LYP): 6.43 eV, direct, at Γ. On this structure r²SCAN's gap is 4.98 eV, and direct."]}, "run_times": {"this_calculation": ["The learned potential PET-MAD, first guess at the structure, which DFT may not use (114 atoms): 1.8 min on 4 vCPUs (AMD EPYC).", "r²SCAN single point, 4 runs (114 atoms): from 10 s (3 k-points) to 92 s (32 k-points) on 16 vCPUs (AMD EPYC), summing to 3.5 min.", "r²SCAN relaxation (114 atoms, 8 k-points, 8 steps): 67 s on 16 vCPUs (AMD EPYC).", "B3LYP relaxation (114 atoms, 3 k-points, 8 steps): 2.0 min on 32 vCPUs (AMD EPYC).", "r²SCAN single point with band energies, 2 runs (114 atoms, 8 k-points): 33 s (bands at 7 k-points) and 96 s (bands at 42 k-points) on 16 vCPUs (AMD EPYC).", "B3LYP single point (114 atoms, 3 k-points): 37 s on 32 vCPUs (Intel Xeon).", "Together these used 3.3 vCPU-hours."]}}